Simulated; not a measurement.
{"formula": "BaSrNiRh", "space_group": "R3m", "property": "electric field gradients and quadrupole couplings", "method": {"name": "r²SCAN+rVV10", "program": "our DFT code", "known_error": "These runs use our DFT code's usual PAW data, as the ground state did."}, "notes": ["The gradients are for atoms at rest. Vzz is the tensor's principal value of largest size. A coupling is the size of eQVzz/h, for the isotope's tabulated quadrupole moment Q (Stone, IAEA, INDC(NDS)-0833, 2021).", "The gradients are those of the magnetic state, whose order, uneven filling of the orbitals or slight distortion can give a site a gradient or an asymmetry that the structure's symmetry forbids. Where it makes a site's atoms differ, the largest is given. An NQR line leaves out the hyperfine field of that order, which would split it."], "caution": "Some of these results are doubtful; see the notes after them.", "values": {"sites": {"Ba": {"Vzz_1e21_V_per_m2": -5.35, "asymmetry": 0.0, "Vzz_axis": "along c", "isotope": "137Ba", "quadrupole_coupling_size_MHz": 30.5, "highest_NQR_line_MHz": 15.3}, "Sr": {"Vzz_1e21_V_per_m2": 0.08, "asymmetry": 0.0, "isotope": "87Sr", "quadrupole_coupling_size_MHz": 0.605, "highest_NQR_line_MHz": 0.101}, "Ni": {"Vzz_1e21_V_per_m2": -4.91, "asymmetry": 0.0, "isotope": "61Ni", "quadrupole_coupling_size_MHz": 19.2, "highest_NQR_line_MHz": 9.61}, "Rh": {"Vzz_1e21_V_per_m2": 0.31, "asymmetry": 0.0}}}, "structure": {"cell": {"a": 4.221, "c": 24.45}, "sites": [["Ba", "3a", 0, 0, 0], ["Sr", "3a", 0, 0, 0.1627], ["Ni", "3a", 0, 0, 0.7513], ["Rh", "3a", 0, 0, 0.4169]], "relaxed_in": "r²SCAN+rVV10", "starting_structure": "a calculated one from the Alexandria database"}, "ground_state": {"method": "r²SCAN+rVV10", "program": "our DFT code", "energy_above_hull_meV_per_atom": 7, "magnetic_order": "ferromagnetic", "kind_of_order_is_decided_in_this_method": false}, "notes_on_the_results": {"notes": ["The gradient at Ni is less sure than the known error says. In our repeats of gradients over 0.3 × 10²¹ V/m² that passed our other checks, our DFT code's and VASP's sizes differed by over a quarter at 17 of 48 sites of Ni, against 4% of the sites of most other elements.", "At Sr, Ni and Rh, a coarser mesh of k-points may change the gradient by up to a quarter, or by 0.04 × 10²¹ V/m² where it is small.", "The remaining notes are on the crystal's structure and ground state.", "The magnetic order is undecided, since a rougher run with opposed spins, which are slight within the atomic spheres, ended near or below parallel spins and wasn't followed up. DFT often gives a metal weak moments that the real one lacks, so this one's may not be real."]}, "run_times": {"this_property": ["Our DFT code, r²SCAN+rVV10 single point with electric field gradients (4 atoms, 10,584 k-points, spin-polarised): 4.4 min on 16 vCPUs (Intel Xeon).", "Our DFT code, r²SCAN+rVV10 single point with electric field gradients on a coarser k-mesh as a check (4 atoms, 3,200 k-points, spin-polarised): 3.0 min on 4 vCPUs (Intel Xeon).", "Together these used 83 vCPU-minutes."]}}